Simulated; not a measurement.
{"formula": "Au3Sn4As", "space_group": "Cmmm", "property": "electric field gradients and quadrupole couplings", "method": {"name": "r²SCAN", "program": "dft", "known_error": "These runs use's own PAW data, which differ from the ground state's."}, "notes": ["The gradients are for atoms at rest. Vzz is the tensor's principal value of largest size. A coupling is the size of eQVzz/h, for the isotope's tabulated quadrupole moment Q (Stone, IAEA, INDC(NDS)-0833, 2021). A site's number counts its element's sites in the structure's order.", "Spin–orbit coupling is left out, which can move the gradients at and beside Au and Sn. In our tests it moved some heavy elements' by next to nothing, and Bi's in Bi₂Se₃ by over half."], "caution": "Some of these results are doubtful; see the notes after them.", "structure": {"cell": {"a": 8.279, "b": 11.415, "c": 3.918}, "sites": [["Au", "2a", 0, 0, 0], ["Au", "4f", 0.25, 0.25, 0.5], ["Sn", "4h", 0.2505, 0, 0.5], ["Sn", "4i", 0, 0.2503, 0], ["As", "2b", 0.5, 0, 0]], "relaxed_in": "r²SCAN", "starting_structure": "a calculated one from the Alexandria database"}, "values": {"sites": {"Au1": {"Vzz_1e21_V_per_m2": -4.93, "asymmetry": 0.35, "Vzz_axis": "along a", "isotope": "197Au", "quadrupole_coupling_size_MHz": 65.2, "highest_NQR_line_MHz": 33.3}, "Au2": {"Vzz_1e21_V_per_m2": -7.25, "asymmetry": 0.4, "Vzz_axis": "at 29° to its shortest bond (to Sn)", "isotope": "197Au", "quadrupole_coupling_size_MHz": 95.9, "highest_NQR_line_MHz": 49.2}, "Sn1": {"Vzz_1e21_V_per_m2": -5.61, "asymmetry": 0.38}, "Sn2": {"Vzz_1e21_V_per_m2": -2.21, "asymmetry": 0.93}, "As": {"Vzz_1e21_V_per_m2": -2.05, "asymmetry": 0.36, "isotope": "75As", "quadrupole_coupling_size_MHz": 15.4, "highest_NQR_line_MHz": 7.88}}}, "ground_state": {"method": "r²SCAN", "program": "dft", "energy_above_hull_meV_per_atom": 35, "magnetic_order": "none"}, "notes_on_the_results": {"notes": ["At Au1, a coarser mesh of k-points changes the gradient by 7%.", "At Au2, a coarser mesh of k-points changes the gradient by 10%.", "By Löwdin's projections in the DFT code, Au1's d orbitals hold 9.64 electrons, and dxy + dx²−y² − (dxz + dyz)/2 − dz² is +0.01, with z along the axis of Vzz; Au2's d orbitals hold 9.62 electrons, and dxy + dx²−y² − (dxz + dyz)/2 − dz² is 0.00, with z along the axis of Vzz. These counts move charge from anions to cations, so they compare only between sites with like neighbours, and to about 0.03 electron. A positive imbalance makes Vzz more positive, but uneven p orbitals, which aren't counted, often outweigh it.", "The gradient at Au1 and Au2 is less sure than the known error says. Those of linear gold(I) were 11 to 38% too small, and those of square-planar gold(III) up to 1.9 mm/s off, most of all where the measured one is near zero.", "At Sn1, Sn2 and As, a coarser mesh of k-points may change the gradient by up to a quarter, or by 0.04 × 10²¹ V/m² where it is small.", "Where the asymmetry is near 1, Vzz's sign and axis say little."]}, "run_times": {"this_property": ["r²SCAN single point with electric field gradients (8 atoms, 2,176 k-points): 2.4 min on 4 vCPUs (Intel Xeon).", "r²SCAN single point with electric field gradients on a coarser k-mesh as a check (8 atoms, 960 k-points): 55 s on 4 vCPUs (Intel Xeon).", "r²SCAN single point (8 atoms, 528 k-points): 31 s on 4 vCPUs (AMD EPYC).", "Together these used 15 vCPU-minutes."]}}